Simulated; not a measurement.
{"formula": "ErPdSn", "space_group": "Pnma", "property": "surface energy and work function", "of": {"face": "(1 0 1)", "termination": "Er2PdSn, with PdSn at 0.92 Å beneath it as cut"}, "method": {"name": "r²SCAN on a slab", "program": "our DFT code", "known_error": "In our r²SCAN tests, work functions were 0.2 eV too low on average and up to 0.7 (37 faces of 16 crystals), and five elements' mean surface energies within 21% of measurement; compounds' are untested."}, "notes": ["The surface stress is rough: in our test on one face of a metal, it went from 0.8 to 1.9 N/m with the mesh and the thickness.", "The cut breaks 12.3 Er–Pd (3.07 to 3.31 Å), 12.3 Er–Sn (3.22 to 3.25 Å), 4.1 Er–Er (3.62 Å) and 4.1 Pd–Sn (2.69 Å) bonds per nm², for the two new faces together.", "The slab is bare and stoichiometric. A learned potential (PET-OMat) chose its cut and starting positions, from which r²SCAN relaxed it. A reconstruction may have been missed, and no other thickness was tried.", "The values leave out spin–orbit coupling.", "The remaining notes are on the crystal's structure and ground state.", "A real form can lie above another if it is made at high pressure or temperature. DFT can also misrank two forms, as r²SCAN puts rutile above anatase, and hcp Co above bcc.", "Er is calculated as trivalent, with its 4f electrons held in the core, so their moment and levels are left out. Its PAW file is pslibrary's, regenerated with an added f projector that was set by agreement with VASP.", "The ground state's values with spin–orbit coupling are our DFT code's without it, plus the changes that VASP finds in r²SCAN, since our DFT code can't add it with our PAW files that hold 4f electrons in the core."], "values": {"surface_energy_J_per_m2": 1.11, "work_function_eV": 3.49, "tensile_surface_stress_averaged_over_directions_N_per_m": 0.5, "outer_atoms_move_out_from_slab_middle_A": {"Er": {"least": -0.24, "greatest": -0.11}, "Pd": -0.39, "Sn": 0.07}}, "structure": {"cell": {"a": 7.116, "b": 4.597, "c": 7.888}, "sites": [["Er", "4c", 0.0092, 0.25, 0.2081], ["Pd", "4c", 0.2962, 0.25, 0.9172], ["Sn", "4c", 0.1976, 0.25, 0.5884]], "relaxed_in": "r²SCAN", "starting_structure": "a calculated one from the Materials Project", "slab": {"atoms": 24, "thickness_A": 10.6, "surface_cell": {"a": 4.6, "b": 10.62, "gamma": 90.0}}}, "ground_state": {"method": "r²SCAN", "program": "our DFT code", "energy_above_hull_meV_per_atom": 14, "magnetic_order_without_4f_moments": "none"}, "notes_on_the_results": {"notes": ["The remaining notes are on the crystal's structure and ground state.", "The crystal lies 14 meV per atom above another structure of this formula, one from the Materials Project in space group P-62m."]}, "run_times": {"this_property": ["The learned potential PET-OMat, first guess at the structure, which DFT may not use (12 atoms): 12 s on 4 vCPUs (AMD EPYC).", "The learned potential PET-OMat, screening and relaxations of candidate slabs, 3 runs (at most 112 atoms): from 36 s (1 face) to 3.5 min (13 faces) on 16 vCPUs, summing to 4.8 min.", "Our DFT code, r²SCAN relaxation in a fixed cell, 3 runs (24 atoms, cell with vacuum): from 59 s (40 k-points, 6 steps) to 72 s (48 k-points, 5 steps) on 16 vCPUs (Intel Xeon), summing to 3.4 min.", "Our DFT code, r²SCAN single point, 6 runs: from 18 s (12 atoms, 864 k-points) to 34 s (24 atoms, 96 k-points, cell with vacuum) on 16 vCPUs (AMD EPYC), summing to 2.4 min.", "Together these used 2.8 vCPU-hours.", "These runs were for 3 cuts of its faces together."]}}